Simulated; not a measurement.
{"formula": "Hf2Fe2CoIrAl2", "space_group": "P-4m2", "property": "magnetic ground state among collinear orders", "method": {"name": "r²SCAN", "program": "dft", "known_error": "On insulators without a U in our tests, it told rightly whether a magnet has a net moment or is an antiferromagnet in 124 of 135, missed measured ordered moments by 0.4 μB on average, and gave an order to 9 of 22 that really have none. Its competing phases and elements may have used any of our builds. Put on one zero, their energies agreed within 0.13 meV per atom in nine of ten, but about one magnetic run in fifty ended in another state."}, "notes": ["The values leave out spin–orbit coupling.", "r²SCAN puts the magnetic metals Cr, Fe and Co too low in energy beside many of their compounds, so one that has been made can seem unstable, most of all where that element is among its competing phases.", "The ground state's two gaps alone don't show whether spin–orbit coupling has inverted the bands.", "In an intermetallic compound, boride, carbide or silicide of a transition metal, the gap in r²SCAN can be too wide as well as too narrow."], "structure": {"cell": {"a": 4.284, "c": 6.067}, "sites": [["Hf", "2g", 0, 0.5, 0.2402], ["Fe", "1a", 0, 0, 0], ["Fe", "1c", 0.5, 0.5, 0.5], ["Co", "1b", 0.5, 0.5, 0], ["Ir", "1d", 0, 0, 0.5], ["Al", "2g", 0, 0.5, 0.7505]], "relaxed_in": "r²SCAN", "starting_structure": "a calculated one from the Open Quantum Materials Database"}, "values": {"magnetic_order": "none", "kind_of_order_is_decided_in_this_method": true, "net_moment_μB_per_formula_unit": 0.0}, "ground_state": {"method": "r²SCAN", "program": "dft", "energy_above_hull_meV_per_atom": 81}, "notes_on_the_results": {"notes": ["This is the lowest state found from six collinear starts. With the two compared states relaxed and with the full k-points, the best magnetic state is antiferromagnetic, with moments of up to 2.3 μB, and lies 30 meV per Fe or Co atom higher."]}}